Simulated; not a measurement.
{"formula": "Y0.25Sn0.75MgCu4", "space_group": "F-43m", "property": "random alloy", "of": {"alloy": "Y1-xSnxMgCu4", "x": 0.75}, "method": {"name": "r²SCAN on a special quasirandom cell of 96 atoms, at 0 K and without the entropy of mixing", "program": "The DFT code, and icet 4.0 for the arrangement", "known_error": "We have no test on such alloys, and in our tests on eight alloys of two metals, the mixing energy missed the measured or fitted one by 17 meV per atom on average, and by 48 in Cu–Au."}, "notes": ["In our tests two codes' mixing energies differed by up to 1.3 meV per atom, which here would be 0.04 eV in the interaction parameter.", "Neither end member was found to have moments, and the cell was calculated without spin.", "The cell holds only 4 Y atoms, so it is a rough stand-in for a random alloy.", "The distances are means over each shared site's 16 nearest atoms.", "r²SCAN puts grey tin, the reference for Sn, about 0.1 eV per atom too far below white tin, the metal (against the real difference in Mehl et al., arXiv:2010.07168). So a metal's formation energy can be about 0.1 eV too high for each Sn atom, as our fit to measured intermetallics also finds, with a wide scatter. That changes its energy above the hull only where elemental Sn is a competing phase."], "structure": {"cell": {"a": 7.047}, "sites": [[{"Y": 0.25, "Sn": 0.75}, "4a", 0, 0, 0], ["Mg", "4c", 0.25, 0.25, 0.25], ["Cu", "16e", 0.6246, 0.6246, 0.6246]], "relaxed_in": "r²SCAN", "starting_structure": "one between the relaxed YMgCu4 and MgCu4Sn, both begun in the structure of YMgCu4, which is a calculated one from the Materials Project"}, "values": {"mixing_energy_meV_per_atom": 18.4, "interaction_parameter_eV_per_shared_site": 0.588, "formation_energy_eV_per_atom": -0.126, "density_g_per_cm3": 7.4, "volume_Å3_per_atom": 14.58, "volume_above_vegards_law_percent": 0.5, "mean_nearest_neighbour_distances_Å": {"Y–Mg": 3.14, "Y–Cu": 2.94, "Sn–Mg": 3.02, "Sn–Cu": 2.92}}, "ground_state": {"method": "r²SCAN", "program": "dft", "energy_above_hull_meV_per_atom": 50}, "notes_on_the_results": {"notes": ["Among measured and predicted phases the hull is of MgCu4Sn (F-43m), MgCu2 (Fd-3m), YCuSn (F-43m) and Cu, and lies 32 meV per atom below the end members in this structure, from which the mixing energy is taken.", "The mixing energy takes the end members on their usual meshes, and would be 18.4 meV per atom with them on the cell's own k-points. In our tests on small cells of metals, the k-points left errors of up to 4 meV per atom in the mixing energy.", "The structure is the supercell's average, in YMgCu4's symmetry, and the atoms lie up to 0.28 Å from its sites. A learned potential took the relaxation's first steps, and DFT finished it.", "The formation energy is relative to grey Sn, hcp Y (ferromagnetic in r²SCAN, unlike the real metal; the moments lower that metal by about 40 meV per Y atom), hcp Mg and fcc Cu."]}, "run_times": {"this_property": ["r²SCAN single point, 5 runs (6 atoms): from 3 s (7×7×7 k-mesh, light settings) to 13 s (5×5×5 k-mesh, spin-polarised) on 4 vCPUs, summing to 40 s.", "r²SCAN relaxation (6 atoms, 432 k-points, 5 steps): 6 s on 4 vCPUs (AMD EPYC 9R45).", "r²SCAN single point with band energies (6 atoms, 8×8×8 k-mesh, bands at 96 k-points): 17 s on 4 vCPUs (Intel Xeon Platinum 8488C).", "The learned potential PET-MAD, first guess at the structure, which DFT may not use (6 atoms): 7 s on 4 vCPUs (AMD EPYC).", "r²SCAN single point, 5 runs (6 atoms): from 3 s (7×7×7 k-mesh, light settings) to 5 s (1,024 k-points) on 4 vCPUs (AMD EPYC), summing to 20 s.", "r²SCAN single point (96 atoms, 4×4×4 k-mesh): 3.5 min on 16 vCPUs (AMD EPYC).", "r²SCAN relaxation (6 atoms, 432 k-points, 4 steps): 5 s on 4 vCPUs (AMD EPYC).", "r²SCAN relaxation (96 atoms, 3×3×3 k-mesh, 4 steps): 5.7 min on 16 vCPUs (Intel Xeon).", "r²SCAN single point with band energies (6 atoms, 8×8×8 k-mesh, bands at 96 k-points): 7 s on 4 vCPUs (AMD EPYC).", "The learned potential PET-MAD, relaxations of the shaken end members, with the choice of their supercell (96 atoms): 48 s on 4 vCPUs (AMD EPYC).", "icet and the learned potential PET-MAD, search for a special quasirandom structure, and its relaxation to start DFT from (96 atoms): 54 s on 4 vCPUs (AMD EPYC).", "Together these used 2.7 vCPU-hours.", "Its runs, timed or not, include those on its pure end members."]}}